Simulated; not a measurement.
{"formula": "HgIn2Te4", "space_group": "I-4", "property": "relaxed structure and ground state", "method": {"name": "r²SCAN+rVV10", "program": "dft", "spin_orbit_shift_from": {"band gap": "r²SCAN+rVV10+SOC", "formation energy": "r²SCAN+rVV10+SOC"}, "in_general": "The crystal is relaxed with density functional theory in a plane-wave PAW code, using r²SCAN+rVV10, with spin. That is r²SCAN, a meta-GGA functional, with the nonlocal rVV10 term for dispersion forces. DFT starts from a learned potential's guess (PET-MAD or PET-OMat) where that lies near the starting structure, and from the starting structure too where the guess goes far. A few collinear magnetic orders are tried wherever a moment survives, and the relaxation keeps the starting symmetry unless such an order lowers it. All this is at 0 K, for perfectly ordered crystals, without zero-point energy, spin–orbit coupling or a Hubbard U.", "caveats": ["Two orderings of Hg and In have been reported. This is the one in I-4, and the one in I-42m is calculated apart."]}, "values": {"volume_Å3_per_atom": 35.14, "density_g_per_cm3": 6.35, "formation_energy_eV_per_atom": -0.376, "cohesive_energy_eV_per_atom": 2.67, "band_gap_eV": 0.96, "least_direct_gap_eV": 0.96, "formation_energy_with_spin_orbit_eV_per_atom": -0.378, "band_gap_with_spin_orbit_eV": 0.7, "magnetic_order": "none"}, "structure": {"cell": {"a": 6.284, "c": 12.457}, "sites": [["Hg", "2a", 0, 0, 0], ["In", "2b", 0, 0, 0.5], ["In", "2c", 0, 0.5, 0.25], ["Te", "8g", 0.2221, 0.2732, 0.6383]], "relaxed_in": "r²SCAN+rVV10", "starting_structure": "a measured one from the Crystallography Open Database", "before_relaxation": {"space_group": "I-4", "cell": {"a": 6.186, "c": 12.37}, "sites": [["Hg", "2a", 0, 0, 0], ["In", "2b", 0, 0, 0.5], ["In", "2c", 0, 0.5, 0.25], ["Te", "8g", 0.23, 0.27, 0.635]]}}, "measured": ["Measured at an unlisted temperature: a = 6.186 Å and c = 12.370 Å (Hahn et al., Zeitschrift für anorganische und allgemeine Chemie 279, 241, 1955; COD 1537380). The relaxed volume is 3.9% larger. In the measured cell, the relaxed fractional coordinates put every atom within 0.07 Å of its measured place."], "notes_on_the_results": {"notes": ["Relaxed HgIn₂Te₄: space group I-4, 7 atoms in the primitive cell, 35.14 Å³ per atom, 6.35 g/cm³", "Neighbours: Hg has 4 Te at 2.84 Å [HgTe₄ tetrahedron, angles 105 to 112°]. In1 has 4 Te at 2.80 Å [InTe₄ tetrahedron, angles 104 to 112°]. In2 has 4 Te at 2.82 Å [InTe₄ tetrahedron, angles 104 to 121°]. Te has 2 In at 2.80 and 2.82 Å and 1 Hg at 2.84 Å.", "Formation energy: −0.376 eV per atom, from solid Hg (space group R-3m), fcc In (space group Fm-3m) and trigonal Te (space group P3_121).", "Magnetism: no moments survive from a start with parallel spins.", "Band gap (r²SCAN+rVV10): 0.96 eV, direct, at Γ.", "Band gap in r²SCAN+rVV10, with spin–orbit coupling: 0.70 eV, against 0.96 eV without it. With it the gap is direct, or nearly so.", "In r²SCAN+rVV10 the coupling lowers the formation energy by 0.002 eV per atom, to −0.378."]}, "run_times": {"this_calculation": ["r²SCAN+rVV10 single point, 3 runs (7 atoms): from 10 s (4×4×4 k-mesh) to 14 s (6×6×6 k-mesh) on 4 vCPUs (AMD EPYC), summing to 38 s.", "r²SCAN+rVV10 relaxation (7 atoms, 75 k-points, 6 steps): 29 s on 4 vCPUs (AMD EPYC).", "r²SCAN+rVV10 relaxation (7 atoms, 144 k-points, 2 steps): 11 s on 16 vCPUs (AMD EPYC).", "r²SCAN+rVV10 single point with band energies (7 atoms, 5×5×5 k-mesh, bands at 80 k-points): 10 s on 16 vCPUs (AMD EPYC).", "r²SCAN+rVV10 single point with band energies (7 atoms, 5×5×5 k-mesh, bands at 3 k-points): 14 s on 4 vCPUs (AMD EPYC).", "r²SCAN+rVV10+SOC single point with band energies, 2 runs (7 atoms, 4×4×4 k-mesh): 8 s (with a search for the band edges over many further k-points) and 14 s (bands at 8 k-points) on 16 vCPUs.", "Together these used 17 vCPU-minutes."]}}